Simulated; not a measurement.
{"formula": "GaPaF6", "space_group": "Fm-3m", "property": "Bader charges", "method": {"name": "r²SCAN, with Bader's analysis of the density", "program": "our DFT code", "known_error": "In our tests on over 100 crystals, our DFT code's and VASP's mean charges of an element differed by 0.01 e in the median, and by about 0.3 e at most, in perchlorates, where our DFT code's match a calculation with all the electrons."}, "notes": ["A Bader charge is not an oxidation state: in a salt it's usually smaller, and in an alloy it also counts how the atoms share the space.", "Our own script averages the atoms' charges, and gives any maximum of the density on a bond between two like atoms of a non-metal or metalloid to those atoms.", "The values leave out spin–orbit coupling.", "The remaining notes are on the crystal's structure and ground state.", "Few compounds of Pa have been made, so a missing competing phase is likelier than usual.", "Where empty 5f levels set the gap, that in r²SCAN can be far narrower than a hybrid functional's, and we haven't tested it against measurement."], "structure": {"cell": {"a": 9.376}, "sites": [["Ga", "4a", 0, 0, 0], ["Pa", "4b", 0.5, 0.5, 0.5], ["F", "24e", 0.2755, 0, 0]], "relaxed_in": "r²SCAN", "starting_structure": "a calculated one from the Alexandria database"}, "values": {"mean_charges_e": {"Ga": 0.98, "Pa": 3.27, "F": -0.71}, "mean_basin_volumes_Å3": {"Ga": 23.5, "Pa": 16.0, "F": 18.1}}, "ground_state": {"method": "r²SCAN", "program": "our DFT code", "energy_above_hull_meV_per_atom": 181, "magnetic_order": "none"}, "notes_on_the_results": {"notes": ["The basins leave out 28% of the cell, where the density is under 0.001 electrons per bohr³."]}, "run_times": {"this_property": ["Our DFT code, r²SCAN single point with Bader charges (8 atoms, 6×6×6 k-mesh): 16 s on 4 vCPUs (Intel Xeon)."]}}